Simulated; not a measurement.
{"formula": "Y6Mg5Ge", "space_group": "Cmmm", "property": "electric field gradients and quadrupole couplings", "method": {"name": "r²SCAN", "program": "dft", "known_error": "In our tests on 74 crystals, 83 quadrupole couplings of various elements lay typically 10% from the measured ones, and within 25% four times in five, though small ones can be far off."}, "notes": ["The gradients are for atoms at rest. Vzz is the tensor's principal value of largest size. A coupling is the size of eQVzz/h, for the isotope's tabulated quadrupole moment Q (Stone, IAEA, INDC(NDS)-0833, 2021). A site's number counts its element's sites in the structure's order."], "caution": "Some of these results are doubtful; see the notes after them.", "values": {"sites": {"Y1": {"Vzz_1e21_V_per_m2": 1.43, "asymmetry": 0.97}, "Y2": {"Vzz_1e21_V_per_m2": -0.6, "asymmetry": 0.59}, "Mg1": {"Vzz_1e21_V_per_m2": 1.07, "asymmetry": 0.21, "Vzz_axis": "along c", "isotope": "25Mg", "quadrupole_coupling_size_MHz": 5.16, "highest_NQR_line_MHz": 1.54}, "Mg2": {"Vzz_1e21_V_per_m2": 0.07, "asymmetry": 0.97, "isotope": "25Mg", "quadrupole_coupling_size_MHz": 0.338, "highest_NQR_line_MHz": 0.09}, "Mg3": {"Vzz_1e21_V_per_m2": 0.21, "asymmetry": 0.63, "Vzz_axis": "along b", "isotope": "25Mg", "quadrupole_coupling_size_MHz": 1.03, "highest_NQR_line_MHz": 0.29}, "Ge": {"Vzz_1e21_V_per_m2": -1.75, "asymmetry": 0.29, "isotope": "73Ge", "quadrupole_coupling_size_MHz": 8.31, "highest_NQR_line_MHz": 1.38}}}, "structure": {"cell": {"a": 5.319, "b": 16.011, "c": 7.445}, "sites": [["Y", "4k", 0, 0, 0.2628], ["Y", "8n", 0, 0.341, 0.2569], ["Mg", "2b", 0.5, 0, 0], ["Mg", "4i", 0, 0.169, 0], ["Mg", "4j", 0, 0.1771, 0.5], ["Ge", "2c", 0.5, 0, 0.5]], "relaxed_in": "r²SCAN", "starting_structure": "a guess, made by putting other elements into a known structure and scaling its cell"}, "ground_state": {"method": "r²SCAN", "program": "dft", "energy_above_hull_meV_per_atom": 61, "magnetic_order": "none"}, "notes_on_the_results": {"notes": ["At Y1, Y2 and Ge, a coarser mesh of k-points may change the gradient by up to a quarter, or by 0.04 × 10²¹ V/m² where it is small.", "Where the asymmetry is near 1, Vzz's sign and axis say little."]}, "run_times": {"this_property": ["r²SCAN single point with electric field gradients, 2 runs (12 atoms): 23 s (320 k-points) and 24 s (576 k-points) on 16 vCPUs (Intel Xeon)."]}}